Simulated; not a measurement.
{"formula": "Pd4CuZn3", "space_group": "I4/mmm", "property": "relaxed structure and formation energy", "method": {"name": "r²SCAN", "program": "dft", "known_error": "On alloys and other crystals with few anions or none in our tests, it missed measured formation enthalpies by 0.05 eV per atom and volumes by 1.5% on average. Its competing phases and elements may have used any of our builds. Put on one zero, their energies agreed within 0.13 meV per atom in nine of ten, but about one magnetic run in fifty ended in another state."}, "notes": ["A learned potential took the relaxation's first steps, and DFT finished it. No distortion of lower symmetry was looked for, except any that an order of spins or orbitals brings, so the crystal may be unstable against one.", "The hull is built from a list of measured and predicted phases of these elements, in the same method. Most of those were relaxed by a learned potential and then loosely by DFT, which in a few left the potential's cell as it was.", "In our tests the cohesive energies of 22 transition metals missed by 0.4 eV per atom on average, and a compound carries its elements' errors in proportion.", "The states at the Fermi level are averaged over about 0.1 eV.", "A label such as Zn1 counts that element's sites, in the structure's order.", "The formation energy is relative to fcc Pd (ferromagnetic in r²SCAN, unlike the real metal; the moments lower that metal by about 10 meV per Pd atom), fcc Cu and hcp Zn.", "Our list of phases has no other structure of this formula, so none was compared."], "caution": "Some of these results are doubtful; see the notes after them.", "structure": {"cell": {"a": 4.312, "c": 11.792}, "sites": [["Pd", "8g", 0, 0.5, 0.1249], ["Cu", "2a", 0, 0, 0], ["Zn", "2b", 0, 0, 0.5], ["Zn", "4e", 0, 0, 0.2477]], "relaxed_in": "r²SCAN", "before_relaxation": {"source": "a calculated one from the Alexandria database", "space_group": "I4/mmm", "cell": {"a": 4.368, "c": 11.977}, "sites": [["Pd", "8g", 0, 0.5, 0.1249], ["Cu", "2a", 0, 0, 0], ["Zn", "2b", 0, 0, 0.5], ["Zn", "4e", 0, 0, 0.2475]]}}, "values": {"formation_energy_eV_per_atom": -0.506, "energy_above_hull_meV_per_atom": 4, "cohesive_energy_eV_per_atom": 3.59, "band_gap_eV": 0.0, "states_at_fermi_level_per_eV_per_atom": 0.31, "unenhanced_sommerfeld_coefficient_mJ_per_K2_per_mol_of_atoms": 0.72, "density_g_per_cm3": 10.38, "volume_Å3_per_atom": 13.7, "magnetic_order": "none", "dimensions_of_bonding": 3, "is_polar": false, "nearest_neighbours_Å": {"Pd–Zn": 2.6, "Pd–Cu": 2.61}, "neighbours": {"Pd": "6 Zn (2 at 2.60, 2 at 2.61 and 2 at 2.63 Å), 2 Cu at 2.61 Å and 6 Pd (2 at 2.95 and 4 at 3.05 Å)", "Cu": "8 Pd at 2.61 Å and 6 Zn (2 at 2.92 and 4 at 3.05 Å)", "Zn1": "8 Pd at 2.61 Å, 2 Zn at 2.98 Å and 4 Cu at 3.05 Å", "Zn2": "8 Pd (4 at 2.60 and 4 at 2.63 Å), 1 Cu at 2.92 Å and 5 Zn (1 at 2.98 and 4 at 3.05 Å)"}, "lowest_mixture_of_other_formulas": [{"formula": "Pd6CuZn5", "space_group": "Cmmm", "share_of_atoms": 0.75, "formation_energy_eV_per_atom": -0.54, "structure_is_from": "Alexandria"}, {"formula": "Pd2CuZn", "space_group": "Fm-3m", "share_of_atoms": 0.25, "formation_energy_eV_per_atom": -0.421, "structure_is_from": "the Materials Project"}], "energy_above_that_mixture_meV_per_atom": 4}, "notes_on_the_results": {"notes": ["In a separate calculation of its elastic constants at 0 K, a strain lowered the structure's energy, so it came out mechanically unstable. These values are for it undistorted.", "The relaxed crystal is itself among the listed phases, one from Alexandria.", "No lower state came from starting with parallel spins."]}, "run_times": {"relaxation_and_ground_state": ["The learned potential PET-MAD, first guess at the structure, which DFT may not use (8 atoms): 8 s on 4 vCPUs (AMD EPYC).", "r²SCAN single point, 5 runs (8 atoms): from 11 s (288 k-points, light settings) to 21 s (864 k-points) on 4 vCPUs (AMD EPYC), summing to 75 s.", "r²SCAN relaxation (8 atoms, 400 k-points, 11 steps): 34 s on 4 vCPUs (AMD EPYC).", "r²SCAN relaxation (8 atoms, 864 k-points, 5 steps): 10 s on 16 vCPUs (AMD EPYC).", "r²SCAN single point with band energies (8 atoms, 400 k-points, bands at 184 k-points): 29 s on 4 vCPUs (AMD EPYC).", "Together these used 12 vCPU-minutes."]}}